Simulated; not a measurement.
{"formula": "CaSn2Te3", "space_group": "P-3m1", "property": "band gap under pressure", "method": {"name": "r²SCAN+rVV10, from cells of slightly less and more volume with the shape and atoms relaxed, at 0 K", "program": "dft", "known_error": "In our tests of r²SCAN on nine mostly stiff crystals without moments, the gap's dE/d ln V was on average 1.0 eV from the measured one and its dE/dP 7 meV per GPa, though a soft crystal's error per GPa can be many times that."}, "notes": ["The slopes leave out spin–orbit coupling, which can change them.", "The remaining notes are on the crystal's structure and ground state.", "Without spin–orbit coupling, a narrow gap in r²SCAN+rVV10 of a compound of Sb, Te, Hg or Tl can be too wide as well as too narrow.", "With spin–orbit coupling a gap in r²SCAN+rVV10 is usually too narrow, so it needn't be nearer the real one than the gap without."], "values": {"gap_slope_with_pressure_meV_per_GPa": -42.7, "gap_slope_with_log_volume_eV": 1.9, "least_direct_gap_slope_with_log_volume_eV": 1.9, "hydrostatic_bulk_modulus_GPa": 44.5}, "structure": {"cell": {"a": 4.492, "c": 11.07}, "sites": [["Ca", "1a", 0, 0, 0], ["Sn", "2d", "1/3", "2/3", 0.3353], ["Te", "1b", 0, 0, 0.5], ["Te", "2d", "1/3", "2/3", 0.8336]], "relaxed_in": "r²SCAN+rVV10", "starting_structure": "a calculated one from the Open Quantum Materials Database"}, "ground_state": {"method": "r²SCAN+rVV10", "program": "dft", "energy_above_hull_meV_per_atom": 41, "band_gap_eV": 0.75, "band_gap_with_spin_orbit_eV": 0.52, "magnetic_order": "none"}, "notes_on_the_results": {"notes": ["With 2% less and more volume (steps of 0.02 in ln V), and the shape and atoms relaxed, the pressure changes by +0.93 and −0.85 GPa, which is a bulk modulus of 44.5 GPa. Each 1% of volume changes a by 0.35% and c by 0.30%.", "The r²SCAN+rVV10 gap changes by −39 meV when squeezed and by +37 meV when stretched, so dE/d ln V is 1.90 eV and dE/dP is −42.7 meV per GPa.", "The gap stays direct, so the least direct gap has nearly the same slope.", "The remaining notes are on the crystal's structure and ground state.", "Another structure of this formula, one from Alexandria in space group Immm, lies 12 meV per atom below the crystal."]}, "run_times": {"this_property": ["r²SCAN+rVV10 relaxation in a fixed cell, 5 runs (6 atoms, 243 k-points): from 4 s (1 step) to 9 s (3 steps) on 16 vCPUs, summing to 29 s.", "r²SCAN+rVV10 single point with band energies, 3 runs (6 atoms, 144 k-points, bands at 33 k-points): 13 to 14 s each on 4 vCPUs (Intel Xeon), summing to 40 s.", "Together these used 10 vCPU-minutes."]}}